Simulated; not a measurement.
{"material": "amorphous SiO₂/largely crystalline HfO₂ with an oxide layer of 75% La and 25% Sn", "family": "dipole layers between amorphous silica and largely crystalline hafnia", "design": {"dopant": "Sn", "codopant": "La", "share": 75}, "added_cations_1e14_per_cm2": {"La": 5.44, "Sn": 1.81}, "method": "Learned potentials made this structure. NEP89 quenched the two films, and PET-MAD relaxed them, and then, with every mass set to 25 u, melted the middle of the stack at 5000 K, held it at 3200 K for 4.5 ps, cooled it to 1400 K in 9 ps and then to 100 K, and relaxed it. r²SCAN at 500 eV (PAW, Γ point, dipole correction) then relaxed it for up to 12 steps, towards 0.12 eV/Å. Atoms tagged 0 stayed where the potentials put them, and those tagged 2 moved as one body. The undoped stacks' and crystalline oxides' values were calculated beforehand in the DFT code, with the same PAW files. A threshold shift is the vacuum step of a blank, which is the same stack with a layer of HfO₂, less this stack's.", "check_against_measurements": "This method missed its check: for six elements, differences between mean shifts were 0.32 V off, where 0.25 was allowed and predicting no change gives 0.44. That supports a large change's direction, and not its size. The other quantities are unchecked. No measured shift was compared for Sn.", "limits": "There is no silicon channel, gate metal or fixed charge, and the layer was put at the interface by hand. The potentials have no explicit long-range electrostatics. PET-MAD's energies favour large dipoles more than r²SCAN's do, so it probably exaggerates differences between layers. The slab's free faces can set its gap. The melt's height is fixed by an assumed volume for each oxide, which the added thickness mostly repeats.", "note": "This is one small glass. Its step scatters from glass to glass by 0.6 to 1.2 V, depending on the layer, so only the mean of many is a prediction. A state's shares are as the DFT code divides it among the atoms, and another division would give other shares.", "zero_of_the_shifts": "The blank only adds HfO₂ to HfO₂, which should shift nothing, yet its vacuum step lies 0.26 ± 0.05 V from that of the stack with no layer, for an unknown cause. So the zero of these shifts is unsure by about that much, and those from the blank were mostly more negative than the measured ones.", "threshold_shift_of_all_cells_V": {"mean": -0.511, "standard_error": 0.065, "cells": 123, "mean_from_the_stack_with_no_layer": -0.237}, "r2SCAN": {"vacuum_step_hafnia_less_silica_eV": -0.091, "slab_gap_eV": 3.453, "highest_filled_state_shares": {"O": 0.96, "Si": 0.0, "Hf": 0.04, "La": 0.0, "Sn": 0.0}, "lowest_empty_state_shares": {"O": 0.59, "Si": 0.05, "Hf": 0.05, "La": 0.1, "Sn": 0.21}, "threshold_shift_V": -1.176, "largest_force_left_eV_per_angstrom": 0.091, "dopants": {"La": {"effective_coordination_number": 5.55, "oxygen_bond_angstrom": 2.424, "share_of_its_oxygens_on_Si": 0.39, "share_of_its_oxygens_on_Hf": 0.61}, "Sn": {"effective_coordination_number": 4.84, "oxygen_bond_angstrom": 2.017, "share_of_its_oxygens_on_Si": 0.5, "share_of_its_oxygens_on_Hf": 0.4}}, "Si_O_Si_bridges": 42, "oxygens_on_one_Si": 12, "O_O_bonds": 0}, "structure_from_the_learned_potentials": {"cell_angstrom": [10.5, 10.5, 29.0], "elements": "O O Si O O O O O O Si Si O Si Si Si O O O Si O O O Si O O O Si Si O O Si O O O Si O Si O O Si O O O O O Si O Si O Si Si O O Si Si Si O O O O O Si O O O O Si Si O O O O Hf O O Hf Hf O O Hf O O O Hf O O O O O O O O O Hf O O O Hf Hf O O Hf O Hf O O Hf O Hf O Hf O O O Hf O Hf Hf O O O O O Hf Hf O Hf Hf Hf Hf O O O O O O Hf O O O O Hf O O O O O La La Sn O O La Sn O O O O O O O La La O La", "tags": "011110111000001011111011111000010110111000100010011000110110111011010101211221211111222112112222112221111222212121111222221121121111112211222222111111111111111111111", "positions_angstrom": [[4.499, 5.243, 7.834], [2.16, 2.484, 9.084], [4.745, 5.567, 14.552], [0.321, 7.856, 18.211], [3.638, 9.998, 12.206], [5.368, 9.921, 7.664], [9.083, 5.066, 10.803], [10.491, 0.551, 13.155], [0.494, 6.163, 9.49], [0.792, 3.009, 8.485], [7.914, 2.068, 6.21], [8.447, 5.785, 8.344], [2.76, 0.124, 5.47], [0.438, 2.083, 5.7], [9.39, 6.167, 9.585], [2.792, 8.955, 5.056], [4.213, 3.702, 10.099], [9.513, 8.637, 12.302], [1.707, 5.831, 10.582], [8.863, 7.62, 10.022], [1.264, 9.852, 11.236], [0.823, 3.657, 5.315], [8.235, 8.207, 11.378], [6.237, 0.97, 9.672], [1.058, 8.909, 13.919], [7.528, 2.95, 10.653], [2.793, 3.008, 10.446], [3.788, 9.513, 7.857], [1.086, 4.467, 7.766], [6.609, 2.054, 5.205], [2.963, 7.455, 5.887], [4.915, 7.678, 11.654], [4.731, 3.863, 5.58], [5.876, 1.103, 12.193], [4.44, 5.208, 9.471], [4.02, 1.155, 5.051], [2.223, 3.857, 15.037], [3.14, 6.106, 9.876], [7.443, 6.935, 12.134], [8.201, 5.135, 6.887], [9.337, 1.757, 5.457], [6.716, 5.608, 6.318], [9.606, 3.04, 12.31], [8.079, 3.522, 6.914], [2.84, 0.066, 7.089], [6.01, 0.874, 8.08], [5.777, 5.686, 10.3], [5.057, 2.26, 5.738], [9.622, 5.495, 6.116], [9.076, 3.427, 10.781], [6.982, 1.438, 11.045], [3.342, 8.028, 7.364], [1.396, 0.926, 5.01], [5.08, 5.308, 6.305], [2.773, 10.436, 10.921], [5.864, 6.416, 11.77], [7.493, 1.018, 7.401], [2.874, 1.605, 11.256], [5.412, 5.492, 13.033], [1.676, 6.366, 5.904], [2.011, 4.29, 16.559], [9.208, 1.551, 13.022], [10.032, 2.986, 9.535], [4.261, 6.503, 5.507], [3.37, 9.886, 9.482], [1.279, 6.607, 11.894], [0.707, 5.04, 6.254], [0.404, 9.522, 12.605], [0.707, 1.94, 7.282], [1.787, 4.192, 10.993], [5.08, 1.998, 7.35], [8.369, 0.907, 11.771], [9.137, 4.756, 22.451], [2.202, 8.713, 16.527], [5.959, 1.69, 15.875], [3.885, 2.169, 23.557], [7.385, 2.17, 23.559], [9.114, 7.588, 20.056], [5.634, 6.118, 23.932], [2.192, 9.003, 18.675], [2.071, 10.284, 20.305], [7.301, 10.44, 18.288], [3.659, 2.497, 18.12], [4.046, 8.739, 15.482], [0.381, 8.893, 22.175], [9.138, 3.314, 23.981], [3.885, 8.892, 22.172], [9.515, 6.629, 15.195], [3.771, 5.132, 18.306], [3.889, 6.17, 21.973], [2.157, 2.31, 20.129], [5.696, 9.114, 14.145], [7.38, 8.891, 22.174], [9.13, 10.005, 22.458], [7.383, 6.172, 21.973], [9.131, 0.87, 23.931], [2.097, 5.018, 20.302], [0.346, 6.478, 19.898], [5.633, 10.008, 22.461], [7.39, 3.642, 22.165], [2.134, 3.312, 23.975], [0.446, 1.207, 19.83], [8.009, 2.439, 17.664], [7.39, 6.348, 19.821], [0.42, 2.627, 18.282], [0.386, 6.173, 21.972], [5.638, 4.758, 22.45], [5.634, 0.873, 23.938], [0.382, 7.415, 23.561], [9.162, 5.024, 20.339], [3.884, 7.416, 23.561], [7.509, 7.838, 18.15], [9.129, 8.56, 23.986], [5.764, 2.305, 19.642], [9.249, 3.795, 18.666], [2.087, 7.538, 20.081], [9.168, 9.092, 18.58], [0.384, 2.169, 23.555], [2.133, 6.116, 23.928], [3.888, 3.64, 22.163], [2.134, 0.87, 23.928], [0.381, 0.921, 21.972], [3.88, 10.296, 18.423], [7.383, 1.207, 19.885], [7.38, 7.416, 23.562], [7.648, 5.075, 18.228], [2.171, 3.788, 18.606], [2.133, 10.004, 22.456], [5.584, 9.031, 18.668], [3.95, 6.358, 19.855], [5.678, 5.09, 20.278], [9.103, 2.337, 20.089], [3.89, 7.815, 18.391], [9.16, 10.279, 20.232], [3.891, 0.921, 21.974], [2.133, 8.559, 23.984], [3.93, 1.276, 19.776], [3.331, 0.018, 15.044], [7.381, 0.922, 21.975], [0.386, 3.642, 22.161], [5.63, 8.563, 23.99], [2.137, 4.756, 22.45], [9.134, 6.118, 23.93], [5.636, 3.316, 23.976], [5.681, 10.327, 20.333], [7.13, 9.316, 11.098], [5.734, 7.568, 20.042], [7.434, 7.478, 15.835], [4.45, 1.67, 14.149], [5.505, 9.46, 12.236], [8.872, 9.789, 16.319], [0.306, 5.21, 18.292], [10.091, 5.813, 13.13], [7.719, 0.947, 16.33], [1.267, 4.906, 14.275], [5.612, 8.823, 16.628], [3.856, 4.152, 14.646], [8.59, 1.7, 14.491], [2.079, 2.298, 14.722], [3.743, 6.82, 14.828], [5.94, 5.555, 15.638], [5.631, 3.771, 17.716], [1.076, 6.546, 16.282], [0.467, 10.385, 18.226], [1.062, 0.157, 15.585]]}, "structure_after_r2SCAN": {"cell_angstrom": [10.5, 10.5, 29.0], "elements": "O O Si O O O O O O Si Si O Si Si Si O O O Si O O O Si O O O Si Si O O Si O O O Si O Si O O Si O O O O O Si O Si O Si Si O O Si Si Si O O O O O Si O O O O Si Si O O O O Hf O O Hf Hf O O Hf O O O Hf O O O O O O O O O Hf O O O Hf Hf O O Hf O Hf O O Hf O Hf O Hf O O O Hf O Hf Hf O O O O O Hf Hf O Hf Hf Hf Hf O O O O O O Hf O O O O Hf O O O O O La La Sn O O La Sn O O O O O O O La La O La", "tags": "011110111000001011111011111000010110111000100010011000110110111011010101211221211111222112112222112221111222212121111222221121121111112211222222111111111111111111111", "positions_angstrom": [[4.499, 5.243, 7.834], [2.165, 2.497, 9.08], [5.056, 6.02, 14.439], [0.916, 8.492, 17.947], [3.775, 10.011, 12.13], [5.368, 9.921, 7.664], [9.159, 5.17, 10.721], [10.655, 0.707, 13.068], [0.557, 6.241, 9.347], [0.792, 3.009, 8.485], [7.914, 2.068, 6.21], [8.447, 5.785, 8.344], [2.76, 0.124, 5.47], [0.438, 2.083, 5.7], [9.455, 6.273, 9.51], [2.792, 8.955, 5.056], [4.233, 3.751, 10.099], [9.633, 8.782, 12.276], [1.731, 5.908, 10.481], [9.019, 7.768, 9.916], [1.371, 9.908, 11.205], [0.823, 3.657, 5.315], [8.398, 8.357, 11.288], [6.258, 1.036, 9.661], [1.229, 9.09, 13.906], [7.55, 3.046, 10.645], [2.81, 3.053, 10.426], [3.788, 9.513, 7.857], [1.086, 4.467, 7.766], [6.609, 2.054, 5.205], [2.963, 7.455, 5.887], [5.159, 7.903, 11.248], [4.731, 3.863, 5.58], [6.09, 1.156, 12.214], [4.482, 5.247, 9.464], [4.02, 1.155, 5.051], [2.649, 4.235, 14.913], [3.203, 6.173, 9.862], [7.605, 7.049, 11.946], [8.201, 5.135, 6.887], [9.337, 1.757, 5.457], [6.716, 5.608, 6.318], [9.754, 3.186, 12.177], [8.079, 3.522, 6.914], [2.84, 0.066, 7.089], [6.01, 0.874, 8.08], [5.865, 5.713, 10.196], [5.057, 2.26, 5.738], [9.622, 5.495, 6.116], [9.097, 3.54, 10.696], [7.112, 1.474, 10.983], [3.342, 8.028, 7.364], [1.396, 0.926, 5.01], [5.08, 5.308, 6.305], [2.877, 10.484, 10.902], [6.024, 6.615, 11.557], [7.493, 1.018, 7.401], [2.942, 1.654, 11.23], [5.512, 5.832, 12.872], [1.676, 6.366, 5.904], [2.453, 4.866, 16.356], [9.384, 1.69, 12.841], [9.999, 3.007, 9.462], [4.261, 6.503, 5.507], [3.408, 9.923, 9.446], [1.235, 6.71, 11.752], [0.707, 5.04, 6.254], [0.531, 9.627, 12.581], [0.707, 1.94, 7.282], [1.792, 4.268, 10.902], [5.08, 1.998, 7.35], [8.594, 1.035, 11.576], [9.777, 5.461, 22.154], [2.687, 9.26, 16.303], [6.438, 2.327, 15.875], [4.526, 2.874, 23.26], [8.026, 2.875, 23.262], [9.741, 8.272, 19.806], [6.275, 6.823, 23.635], [2.816, 9.679, 18.373], [2.716, 10.966, 20.012], [7.952, 11.099, 18.092], [4.25, 3.136, 17.86], [4.664, 9.101, 15.6], [1.022, 9.597, 21.878], [9.778, 4.019, 23.684], [4.525, 9.596, 21.875], [9.892, 6.879, 15.006], [4.37, 5.782, 18.0], [4.529, 6.875, 21.676], [2.78, 2.99, 19.887], [6.084, 8.837, 13.988], [8.02, 9.595, 21.877], [9.77, 10.709, 22.161], [8.023, 6.877, 21.676], [9.771, 1.575, 23.634], [2.72, 5.717, 20.015], [0.976, 7.142, 19.594], [6.273, 10.713, 22.164], [8.03, 4.346, 21.868], [2.774, 4.016, 23.678], [1.074, 1.882, 19.556], [8.642, 3.062, 17.368], [8.016, 7.031, 19.529], [1.023, 3.283, 18.046], [1.026, 6.877, 21.675], [6.278, 5.463, 22.153], [6.274, 1.578, 23.641], [1.022, 8.12, 23.264], [9.774, 5.719, 20.031], [4.524, 8.121, 23.264], [8.115, 8.505, 17.918], [9.77, 9.265, 23.689], [6.379, 2.975, 19.391], [9.853, 4.46, 18.364], [2.816, 8.199, 19.686], [9.812, 9.74, 18.325], [1.024, 2.873, 23.258], [2.773, 6.821, 23.631], [4.528, 4.345, 21.866], [2.774, 1.574, 23.631], [1.022, 1.626, 21.675], [4.505, 10.927, 18.146], [8.023, 1.927, 19.643], [8.02, 8.12, 23.265], [8.26, 5.78, 17.899], [2.779, 4.442, 18.364], [2.773, 10.708, 22.159], [6.262, 9.749, 18.381], [4.606, 7.021, 19.513], [6.31, 5.774, 19.961], [9.715, 3.052, 19.832], [4.644, 8.471, 17.772], [9.822, 10.984, 19.94], [4.531, 1.626, 21.677], [2.773, 9.264, 23.687], [4.542, 1.933, 19.506], [4.034, 0.28, 14.806], [8.021, 1.626, 21.678], [1.026, 4.346, 21.864], [6.271, 9.268, 23.693], [2.777, 5.46, 22.153], [9.774, 6.823, 23.633], [6.276, 4.021, 23.679], [6.306, 11.011, 20.046], [7.313, 9.501, 11.072], [6.304, 8.255, 19.721], [7.941, 7.896, 15.651], [4.975, 2.136, 14.185], [5.646, 9.54, 12.22], [9.566, 10.444, 16.171], [0.895, 5.87, 18.021], [10.226, 5.743, 13.081], [8.177, 1.442, 16.189], [1.636, 5.113, 14.031], [6.446, 9.785, 16.308], [4.276, 4.548, 14.589], [8.66, 1.969, 14.23], [2.569, 2.645, 14.711], [4.018, 7.206, 14.856], [6.362, 6.07, 15.394], [6.246, 4.393, 17.458], [1.574, 7.121, 15.888], [1.154, 11.027, 17.947], [1.526, 0.536, 15.373]]}, "run_times": ["melt and quench of 2 cells with the learned potential PET-MAD, 64 runs (165 atoms): 2,073 to 5,273 s each on 4 vCPUs (AMD EPYC, Intel Xeon).", "r²SCAN relaxation, 128 runs (165 atoms): 131 to 2,076 s each on 16 vCPUs (AMD EPYC, Intel Xeon).", "HSE06 single point, 4 runs (165 atoms): 405 to 463 s each on 16 vCPUs (AMD EPYC)."]}